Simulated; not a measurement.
{"formula": "AgSbS2", "space_group": "C2/c", "property": "point defect", "of": {"defect": "interstitial Ag"}, "method": {"name": "r²SCAN supercell at one k-point, searched from several starting structures in PBEsol, corrected for its size, and set against HSE06's band edges", "program": "VASP 6.6.1, with our DFT code for the band edges and the permittivity, and pydefect 0.10.1 for the correction", "known_error": "This sort of defect wasn't checked systematically, but donors' levels deeper than 0.1 eV were 0.4 eV from measured ones on average, and anion vacancies' 0.6 eV; formation energies were 0.5 eV off for Schottky and Frenkel pairs, nearly all in halides, and a like calculation of neutral oxygen vacancies was 0.8 eV off."}, "notes": ["Charges from +3 to −1 were calculated, in a supercell of 80 atoms whose images lie 12.8 Å apart. There, at one mean-value k-point, away from Γ, VASP relaxed 13 defect structures with PBEsol, and then, with r²SCAN, the best at each charge that the defect held. A relaxation stops, often at its first step in the second functional, once it is predicted to gain under 4 meV more in the first or 8 meV in the second, and that gain is counted. One that runs out of steps may have up to 50 meV left. The size correction (after Kumagai and Oba) uses a static permittivity of 11 to 21 by axis.", "Each charge's spin was chosen in PBEsol, at a k-point that splits degenerate levels, so a higher one may be the true one. Only its likeliest places were calculated, so a lower one may have been missed. Only the nearest neighbours are listed, so longer bonds may be left out.", "The remaining notes are on the crystal's structure and ground state.", "r²SCAN puts Cu's and Ag's filled d levels too high, so such a compound's gap is typically 0.6 to 1.1 eV too narrow, and can close."], "caution": "The crystal's structure or ground state is in some doubt; see the notes after the results.", "structure": {"cell": {"a": 12.796, "b": 4.627, "c": 13.274, "beta": 98.65}, "sites": [["Ag", "4a", 0, 0, 0], ["Ag", "4e", 0, 0.4918, 0.25], ["Sb", "8f", 0.2451, 0.0244, 0.8722], ["S", "8f", 0.1087, 0.3075, 0.4142], ["S", "8f", 0.1439, 0.1522, 0.699]], "relaxed_in": "r²SCAN", "starting_structure": "a measured one from the Crystallography Open Database"}, "values": {"host_band_gap_eV": 2.12, "stable_charges": [1, -1], "transition_levels": [{"charges": "+1/-1", "above_valence_band_eV": 1.47, "below_conduction_band_eV": 0.65}], "formation_energy_with_fermi_level_at_valence_band_top_eV": {"+1": -0.37, "0": 1.46, "-1": 2.57}, "formation_energy_with_fermi_level_in_mid_gap_eV": 0.69, "growth_for_these_energies": {"favours_the_defect": "most", "chemical_potentials_from_elements_at_0_K_eV": {"Ag": 0.0}, "in_equilibrium_with": ["elemental Ag"]}, "opposite_growth": {"chemical_potentials_from_elements_at_0_K_eV": {"Ag": -0.29}, "in_equilibrium_with": ["elemental S", "solid Sb₂S₃ from the Materials Project"], "adds_to_formation_energy_eV": 0.29}, "capture_of_a_carrier": {"charge_before": -1, "captures": "hole", "zero_phonon_line_eV": 1.1, "relaxation_energy_eV": null, "mean_phonon_energy_meV": null, "huang_rhys_factor": null, "classical_barrier_to_nonradiative_capture_eV": null, "emission_peak_if_radiative_eV": null, "emission_width_at_300_K_eV": null}}, "ground_state": {"method": "r²SCAN", "program": "our DFT code", "energy_above_hull_meV_per_atom": 0, "magnetic_order": "none"}, "notes_on_the_results": {"notes": ["Aligned by the mean electrostatic potential, HSE06's valence-band top lies 0.39 eV below r²SCAN's, and its conduction-band bottom 0.14 eV above r²SCAN's, whose gap is 1.59 eV with the supercell's settings. These values leave out spin–orbit coupling, which narrows the ground state's gap by 0.03 eV. Unless it is said below, a deep level stays put while those edges move, so its depth changes by that edge's shift.", "The level (+1/−1) takes more than one electron at once (negative U), and there the charge 0 lies 0.36 eV higher.", "At a charge of +1, it has 3 S at 2.39 to 2.79 Å and 1 Ag at 2.82 Å, and one Ag atom has moved 1.1 Å away from it. At a charge of −1, it has 3 S at 2.62 to 3.15 Å, 1 Sb at 2.76 Å and 1 Ag at 2.89 Å, and one Sb atom has moved 1.3 Å away from it.", "At a charge of −1 the defect can capture a hole from the valence-band top, which frees 1.10 eV. The energy that the atoms then give to phonons is uncertain, since before they move the captured carrier may lie partly in a band, so it isn't given, and nor is what follows from it. Any error in HSE06's gap passes into these energies. This capture is at the level (0/−1), 1.10 eV above the valence-band top and 1.02 eV below the conduction-band bottom. That isn't among the levels above, since the state at a charge of 0 misses being stable by 0.36 eV where it comes nearest. In that state, with one unpaired electron and 47% of the atoms' spin on one Sb, one S and one Ag, it has 2 S at 2.60 to 2.64 Å, 1 Sb at 2.76 Å and 2 Ag at 2.79 to 3.17 Å, and one Sb atom has moved 1.0 Å away from it.", "Where Ag has a partly filled d or f shell, its levels are less sure, since r²SCAN misplaces such a shell. At a charge of −1, besides the usual starting structures, two of the structures began with this Ag in the void that it takes at a charge of +1, and one in another void that was used for the positive charges. No such starting structure gave a lower state that holds its charge.", "With the Fermi level less than 0.37 eV above the valence-band top its energy is below zero, so it would form until it had pushed the Fermi level back.", "The remaining notes are on the crystal's structure and ground state.", "Learned potentials relaxed some other structures of this formula and put them higher, and DFT didn't calculate them, so one may still be lower."]}, "run_times": {"this_property": ["Our DFT code, r²SCAN single point (16 atoms, 30 k-points): 12 s on 4 vCPUs (AMD EPYC).", "Our DFT code, HSE06 single point with band energies (16 atoms, 30 k-points, bands at 4 k-points): 2.3 min on 16 vCPUs (AMD EPYC).", "Our DFT code, r²SCAN single point with band energies (16 atoms, 60 k-points, bands at 4 k-points): 20 s on 4 vCPUs (AMD EPYC).", "Our DFT code, r²SCAN DFPT Γ-point phonons, permittivity and Born charges with their ground state (16 atoms, 40 k-points, further k-points of its own for the field's response): 3.3 min on 16 vCPUs (AMD EPYC).", "pydefect, finite-size charge corrections, 14 runs: 2 to 3 s each on 4 vCPUs, summing to 35 s.", "Its runs, timed or not, include those on the perfect crystal, and any on an element, but not those behind its hull of competing phases."]}}